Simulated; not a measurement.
{"formula": "Hf2N2S", "space_group": "Immm", "property": "point defect", "of": {"defect": "S vacancy"}, "method": {"name": "r²SCAN supercell at one k-point, searched from several starting structures in PBEsol, corrected for its size, and set against HSE06's band edges", "program": "VASP 6.6.1, with our DFT code for the band edges and the permittivity, and pydefect 0.10.1 for the correction", "known_error": "Seven anion vacancies' levels were 0.6 eV from measured ones on average; formation energies were 0.5 eV off for Schottky and Frenkel pairs, nearly all in halides, and a like calculation of neutral oxygen vacancies was 0.8 eV off."}, "notes": ["Charges from +2 to −2 were calculated, in a supercell of 60 atoms whose images lie 10.7 Å apart. There, at one mean-value k-point, away from Γ, VASP relaxed nine defect structures with PBEsol, and then, with r²SCAN, the best at each charge that the defect held. A relaxation stops, often at its first step in the second functional, once it is predicted to gain under 4 meV more in the first or 8 meV in the second, and that gain is counted. One that runs out of steps may have up to 50 meV left. The size correction (after Kumagai and Oba) uses a static permittivity of 11 to 45 by axis.", "The remaining notes are on the crystal's structure and ground state.", "A real form can lie above another if it is made at high pressure or temperature. DFT can also misrank two forms, as r²SCAN puts rutile above anatase, and hcp Co above bcc.", "The gap in r²SCAN is typically 20 to 30% too narrow, by our tests."], "caution": "Some of these results are doubtful; see the notes after them.", "structure": {"cell": {"a": 3.504, "b": 4.13, "c": 11.454}, "sites": [["Hf", "4i", 0, 0, 0.174], ["N", "4j", 0.5, 0, 0.2786], ["S", "2b", 0, 0.5, 0.5]], "relaxed_in": "r²SCAN", "starting_structure": "a calculated one from the Materials Project"}, "values": {"host_band_gap_eV": 3.2, "stable_charges": [2, 1, 0, -1], "transition_levels": [{"charges": "+2/+1", "above_valence_band_eV": 1.28, "below_conduction_band_eV": 1.92}, {"charges": "+1/0", "above_valence_band_eV": 1.91, "below_conduction_band_eV": 1.29}, {"charges": "0/-1", "above_valence_band_eV": 2.78, "below_conduction_band_eV": 0.42}], "formation_energy_with_fermi_level_at_valence_band_top_eV": {"+2": -0.5, "+1": 0.78, "0": 2.69, "-1": 5.47}, "formation_energy_with_fermi_level_in_mid_gap_eV": 2.38, "growth_for_these_energies": {"favours_the_defect": "most", "chemical_potentials_from_elements_at_0_K_eV": {"S": -2.09}, "in_equilibrium_with": ["solid HfN from OQMD"]}, "opposite_growth": {"chemical_potentials_from_elements_at_0_K_eV": {"S": -1.04}, "in_equilibrium_with": ["N₂ gas at 1000 K and 1 bar", "solid HfS₂ from the Materials Project"], "adds_to_formation_energy_eV": 1.05}, "unpaired_electrons": {"+2": 0, "+1": 1, "0": 0, "-1": 1}, "capture_of_a_carrier": {"charge_before": 0, "captures": "hole", "zero_phonon_line_eV": 1.91, "relaxation_energy_eV": 0.48, "mean_phonon_energy_meV": 40, "huang_rhys_factor": 11.9, "classical_barrier_to_nonradiative_capture_eV": 1.08, "emission_peak_if_radiative_eV": 1.44, "emission_width_at_300_K_eV": 0.4}}, "ground_state": {"method": "r²SCAN", "program": "our DFT code", "energy_above_hull_meV_per_atom": 44, "magnetic_order": "none"}, "notes_on_the_results": {"notes": ["Aligned by the mean electrostatic potential, HSE06's valence-band top lies 0.43 eV below r²SCAN's, and its conduction-band bottom 0.27 eV above r²SCAN's, whose gap is 2.51 eV with the supercell's settings. These values leave out spin–orbit coupling, which hardly changes the ground state's gap. Unless it is said below, a deep level stays put while those edges move, so its depth changes by that edge's shift.", "At a charge of +2, its 4 nearest Hf (at first 2.65 Å away) move about 0.15 Å outwards, and its 2 nearest N (at first 3.19 Å away) move about 0.1 Å inwards. At a charge of +1, with one unpaired electron and 69% of the atoms' spin on four Hf, its 4 nearest Hf (at first 2.65 Å away) move about 0.05 Å outwards, and its 2 nearest N (at first 3.19 Å away) move about 0.1 Å inwards. At a charge of 0, its 4 nearest Hf (at first 2.65 Å away) move by under 0.05 Å on average, and its 2 nearest N (at first 3.19 Å away) move about 0.1 Å inwards. At a charge of −1, with one unpaired electron and 65% of the atoms' spin on four Hf, its 4 nearest Hf (at first 2.65 Å away) move about 0.05 Å inwards, and its 2 nearest N (at first 3.19 Å away) move about 0.15 Å inwards.", "At a charge of 0 the defect can capture a hole from the valence-band top, which frees 1.91 eV. The atoms then move, by 2.4 amu^½ Å in mass-weighted distance, and give 0.48 eV to phonons, so the emission peaks at 1.44 eV. Of that relaxation, 0.19 eV is the correction for the cell's size, mostly for the ions' polarisation beyond it. The motion and its forces are only those within the cell. By the forces that set off that motion, the phonons' mean energy is 40 meV, and so the Huang–Rhys factor is 12. That makes the band 0.32 eV wide at half its height in the cold, and 0.40 eV at 300 K. The two states' parabolas cross 1.1 eV up, which is the classical barrier to capture without light. Any error in HSE06's gap passes into these energies. Stiff modes rule the phonons' mean energy, so the Huang–Rhys factor is a lower bound. In our tests in GaN, this method's emission peaks were 0.15 to 0.9 eV too low.", "These numbers aren't settled, and are only for information. With the Fermi level at the valence-band top, the formation energy came out at 8.97 eV at a charge of −2.", "N₂ is taken as no richer than at 1000 K and 1 bar, and all else is at 0 K. With the Fermi level less than 0.25 eV above the valence-band top its energy is below zero, so it would form until it had pushed the Fermi level back.", "HSE06 often makes so wide a gap too narrow, by a few tenths of an eV or, in the widest, by over 2 eV, so levels may lie further from one edge or both than is given, and one just inside the true gap may be missed. The edges' error also passes into the formation energies of charged states, and of those with a shallow or localised carrier.", "The remaining notes are on the crystal's structure and ground state.", "The crystal lies 44 meV per atom above another structure of this formula, one built by analogy with a form of Zr₂N₂S, in space group P6_3/mmc."]}, "run_times": {"this_property": ["Our DFT code, r²SCAN single point (5 atoms, 144 k-points): 6 s on 4 vCPUs (AMD EPYC).", "Our DFT code, HSE06 single point with band energies (5 atoms, 144 k-points, bands at 3 k-points): 44 s on 16 vCPUs (AMD EPYC).", "Our DFT code, r²SCAN single point with band energies (5 atoms, 243 k-points, bands at 4 k-points): 6 s on 4 vCPUs (AMD EPYC).", "Our DFT code, r²SCAN DFPT Γ-point phonons, permittivity and Born charges with their ground state (5 atoms, 200 k-points, further k-points of its own for the field's response): 25 s on 16 vCPUs (AMD EPYC).", "pydefect, finite-size charge corrections, 13 runs: 2 s each on 4 vCPUs (AMD EPYC), summing to 26 s.", "Its runs, timed or not, include those on the perfect crystal, and any on an element, but not those behind its hull of competing phases."]}}